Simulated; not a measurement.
{"film": "Mo", "face": "Mo(110)", "precursor": "Mo(CH2CHCH2)4", "co_reactants": ["NH3", "H2"], "about": "A calculated cycle of thermal atomic layer deposition (ALD), in growth on one face of the film itself, so it says nothing of nucleation on another material. Its values are calculated, and use a measurement only where they say so. The precursor and the process may never have been tried, and volatility wasn't calculated. * marks an adsorbed species, (g) a gas and (s) a solid. Formulas show which atoms are joined, and no multiple bonds.", "caveat": "In rev-vdW-DF2's tests of this slab with Cl, CO and an adatom, a finer k-mesh than the energies' moved an energy of adsorption by up to 0.03 eV (1.5%), a wider cell (where the site was the same) by 0.02 eV (0.8%), and more held layers by 0.02 eV (0.9%), where the percentages are of those energies' mean size.", "series": ["Thermal ALD on Mo(110) with NH3 and then H2, in which the metal's precursor changes", "Thermal ALD on Mo(110) from Mo(CH2CHCH2)4, in which the co-reactant changes", "Thermal ALD from Mo(CH2CHCH2)4 and NH3 and then H2, in which the film or its face changes"], "conditions": "Mo(CH2CHCH2)4 at 10 Pa for 2 s, then NH3 at 100 Pa for 10 s, then H2 at 100 Pa for 10 s, each followed by 5 s in vacuum.", "method": {"slab": "The slab was cut from the crystal at rev-vdW-DF2's lattice (a = 3.149 Å), and is 6.7 Å thick, with its lowest 50% of atoms held.", "dft": "Plane-wave PAW DFT in our DFT code. Each adsorbed fragment and each step was calculated alone on a slab about 11 to 14 Å wide. Learned potentials proposed poses and paths, and rev-vdW-DF2 gave the structures and the adsorbates' harmonic vibrations. r²SCAN+rVV10, optB88-vdW and RPBE are single points on those. optB88-vdW is close kin to rev-vdW-DF2, so their agreement shows little. RPBE has no dispersion, and can leave a molecule unbound on those structures, which acts as a false barrier to its landing, so its kinetics means little for bulky precursors.", "network": "The steps were listed by rule: the loss of each ligand, the scissions of small fragments, chosen transfers of H and of ligands, and the ways to volatile products. A step outside that list may be faster. A metal complex or silane that any of our cycles doses is taken only in the pose in which it lands, even where a step makes it on the face. Some have a form that is lower by 0.2 to about 2 eV, so such a step can be far too slow. A larger ligand breaks down only by the one or two routes that a rough search with the learned potential PET-MAD found easiest, and takes H in one order. That choice matters: for one Ru precursor, adding other cycles' carbon fragments cut the growth 7 to 600 times, and the precursor's own deposition thousands of times.", "rates": "Harmonic transition-state theory, on the adsorbates' own modes less a saddle's lowest, with those under 50 cm⁻¹ raised to that, and ideal gases with their full entropy. There's no tunnelling, and equivalent paths count once. Diffusion and a molecule's landing in its adsorbed state are assumed to have no barrier. An atom joins or leaves a solid, with no barrier, as a bare adatom. On a flat face a lone one usually lies well above the solid, so the last ligand may leave more easily at a real step or island. A metal atom can also do so with one of the face's O, as at a kink, and in a further run with one halogen. Either can give etching, which may or may not be real. Where DFT's layers of a compound film's own elements, or of Al or Zn, gather into islands, atoms also pass straight between those and the solids, which can speed etching as well as growth, though a step's values are a lone adatom's. Other atoms first have to leave theirs.", "simulation": "Our own mean-field rate equations, with 15 sites a nm² and nothing fitted to measurements, ran from the clean face for up to 100 cycles. Residues can go on building up for thousands, so even a growth that isn't marked as still changing may later fall, or stop. By-products never return, one with a metal, Si or B but no C or H leaves no faster than its vapour pressure in that functional allows (where it isn't also a reactant, and the calculated solids and 100 Pa of O2 can make it up; RPBE's is often many powers of ten above the others', and can give false etching), and the face keeps its structure. In a cycle, residues stay on top and block the face, and a solid that their chemical potentials favour is only noted. The precursor was also run by itself, on the steps that all its cycles on this face share, and once more with its metal's carbides, nitrides, oxides and phosphides free to grow and one atomic layer of the film within reach. Any carbon of its own can also become graphite, with no barrier, in a third such run, and in no other. In those three its own O, and its N except on a nitride, are crowded as its other fragments are. No other solid has a surface of its own, so the model can miss the growth of an oxide that ends a real window. The cycles ended sooner only where they repeated exactly, or were very slow to integrate. Any others are marked as still changing if their deposit varied by over 5% plus 0.005 atoms a nm² in the last 30, unless they swing. A swing's mean can depend on the time steps. Bare foreign adatoms that are under 1e-20 a site name no solid, unless the face also holds islands of them, or bare carbon chains.", "crowding": "A fragment's binding weakens as in DFT's layers of it, or of one with the same two or more atoms other than H, and steeply beyond the densest, which a small cell can make too sharp for a large ligand. Any other, and NH3, is raised by the layer's spreading pressure times its van der Waals footprint, and if it's volatile by at most its binding. Any attraction in DFT's layers is left out, unless single atoms gather into islands. A gas with a calculated vapour pressure counts as volatile above 1e-4 Pa, a sharp switch that can itself start or stop the growth. Only this cycle's own layers lend their curves, so another cycle on this face may crowd the same fragment differently. A molecule that may lie on top of the layer takes almost no room, so one that evaporates slowly can pile up past a layer. A metal complex's saddle is raised as its reactants are, and any other by the mean of its two sides. There are no hydrogen bonds between unlike species, so NH3 and H2O are hindered too much. In 5678 of our rev-vdW-DF2 calculations of a fragment or a saddle in a layer of another, made after this rule was chosen, the mean rise was 0.52 eV, and 0.80 eV by this rule, whose mean error was 0.50 eV (77% of the rises' mean size). 40% of those layers were of O, CO, Cl or F, and 75% on pure metals. A full layer can jam, since a step's products need their whole size in it, which can give a false lack of growth. Growth can be very sensitive to those sizes: making one residue 7% smaller cut one cycle's a hundredfold, and giving fragments that differ only in H their own sizes, in place of one, moved some onsets by over 200 K, in several functionals alike. The model also assumes that H crowds only H, that bare metal atoms crowd only each other, that a co-reactant's own O, N, halogen, Si, B, Al or Zn species crowd only each other (but for O beside a halide or oxide precursor), and that all the rest crowd each other. In DFT's layers those groups do crowd each other. The assumption stands in for a real layer's defects and for reactions on top of it, so the groups' amounts can add up to more than a real face holds. One further run has a single group. Where a layer was calculated in two cells, and its lone fragment binds more strongly in the wider one than in the narrower, that gain is left out, as is any smaller repulsion."}, "checks_against_measurements": ["This model missed our pass mark against published processes (70% of each outcome right, and temperatures within 50 K, better than guessing their median and 75% in order). So did an earlier version, whose cases guided its changes. It ran at its own doses, on flat faces, and is fitted to no case, but wasn't built blind to any. Growth counted, self-limited or not, at any temperature that the paper tried, unless one foreign solid stayed favoured. The figures are rev-vdW-DF2's. Its new cases are too few for a pass. Of 6 processes that grew the metal, it grew it in 3, but all of those are just old cases with one more dose. In 6 that grew an oxide or a nitride, it grew no metal, but nothing else either. For 7 precursors, its temperatures of decomposition were a mean 219 K from the published ones (42% of the absolute temperature; +162 K with its sign), or 120 K (23%; +40 K) if their carbon can become graphite, against 85 K for guessing their median. Many of the published ones are only upper bounds, and one is disputed. On the old cases, which are no test of the changes, it grew the metal in 19 of the 24 that did (RPBE in 4, and rev-vdW-DF2 in 2 if every adsorbate crowds every other), and wrongly in 3 of the 11 that didn't. It was off by 78 K (16%; +58 K) in 18 lowest reported temperatures of growth, against 47 K for guessing, and by 267 K (50%; +255 K) in 8 of decomposition, or 126 K (24%; +37 K) with graphite, against 86 K. Temperatures outside 50 to 650 °C count as those ends, and without graphite 9 of the 15 precursors didn't decompose below 650 °C. Most of the processes that grew the metal burn the ligands of Ru, Rh or Ir, and none confirms the model's growth from a chloride, or of a silicide or an aluminide.", "Against the tabulated enthalpies of 26 whole reactions of 12 precursors (halides, carbonyls and RuO₄), for each molecule of precursor, the mean absolute error was 1.57 eV (47% of the mean size) in rev-vdW-DF2, 1.59 (47%) in r²SCAN+rVV10, 1.94 (57%) in optB88-vdW and 1.76 (52%) in RPBE. Every one was too far uphill in every method, so the methods' spread doesn't show this error. VASP repeated three of them in all but RPBE, and was a further 0.05 to 0.36 eV uphill (2% to 13% of the error). In rev-vdW-DF2, 93 differences between them of over 0.3 eV (5.1 on average) were 15% off, and 95% had the right sign. So rev-vdW-DF2 missed our pass mark (0.5 eV and 15%). For 3 that burn two precursors' ligands, the mean absolute error was 5.53 eV (8.9% of the mean size) in rev-vdW-DF2, 4.46 (7.1%) in r²SCAN+rVV10, 5.67 (9.1%) in optB88-vdW and 4.88 (7.8%) in RPBE. So rev-vdW-DF2 missed our pass mark (the same).", "Against 15 barriers of small molecules on Ru, Rh, Ir and NiAl, derived from measurements (three are those of functionals that match molecular beams, one of them RPBE), the mean absolute error was 0.41 eV (46% of the mean size) in rev-vdW-DF2, 0.50 (55%) in r²SCAN+rVV10, 0.35 (39%) in optB88-vdW and 0.16 (18%) in RPBE. On average rev-vdW-DF2 put the 7 from the gas 0.56 eV (77%) too low, the 5 splittings on the surface 0.29 eV (31%) too low and the 3 recombinations 0.28 eV (22%) too high. In rev-vdW-DF2, 29 differences between them of over 0.2 eV (0.87 on average) were 58% off, and 86% had the right sign. So rev-vdW-DF2 missed our pass mark (0.2 eV and 25%, with differences under 50% off and 85% right in sign). RPBE met it. Trends between faces are barely tested. No measured case had a halogen, a precursor or a large ligand, or was on Mo or a silicide.", "Against 9 binding energies of H, O and small molecules on Ru, Rh and Ir, derived from measurements, the mean absolute error was 0.33 eV (29% of the mean size) in rev-vdW-DF2, 0.49 (43%) in r²SCAN+rVV10, 0.33 (29%) in optB88-vdW and 0.29 (25%) in RPBE. In rev-vdW-DF2, all of them were too strong. RPBE's error is mostly that of NH₃ and two alkanes, which it binds too weakly or not at all. In rev-vdW-DF2, 7 differences between them of over 0.2 eV (0.61 on average) were 25% off, and 100% had the right sign. So rev-vdW-DF2 missed our pass mark (0.2 eV and 25%, with differences under 50% off and 85% right in sign). Trends between faces are barely tested. No measured case had a halogen, a precursor or a large ligand, or was on Mo or a compound."], "this_network": {"fragments": 43, "steps": {"with a saddle": 61, "with an estimated top": 4, "left out for want of a value": 1}, "layers": 12, "left_out": ["Mo(CH2CHCH2)2* + H* → Mo(CH2CHCH2)* + CH3CHCH2*"]}, "how_steps_are_given": "Each functional's list is the reaction energy and the barrier (electronic, in eV), and log10 of the rate constant per second at 200, 300 and 400 °C. All are for the bare face, and count from reactants that lie apart, so crowding changes them. A rate is the constant times each reactant's coverage, and a landing's is for one site at its dose's pressure. The bonds and the prefactor are rev-vdW-DF2's, and the prefactor goes with the electronic barrier at 300 °C. The lists of fastest steps rank only scissions, chosen transfers and desorption, and not additions or most other reverse steps, which may be faster.", "cycle": {"simulation": "rev-vdW-DF2's at 650 °C", "outcome": "self-limited growth, with solid MoC favoured", "its last cycle's balance for each Mo atom, to two figures, without traces but with side reactions, which an endless supply of gas can make huge": "Mo(CH2CHCH2)4(g) + 3400 NH3(g) → Mo(s) + 0.18 C2H2(g) + 12 HCN(g) + 5000 H2(g) + 1700 N2(g)", "route": "One closed route along that cycle's net flows, for one unit of Mo. Others run beside it, so its net reaction needn't be the balance. On balance this route takes up no H2.", "net": {"reaction": "Mo(CH2CHCH2)4(g) + 12 NH3(g) → Mo(s) + 12 HCN(g) + 22 H2(g)", "electronic energy, and free energy at 200, 300 and 400 °C with each gas at 1 bar, in eV": {"rev-vdW-DF2": [25.1, 6.56, 3.74, 0.86], "r²SCAN+rVV10": [28.18, 9.65, 6.82, 3.95], "optB88-vdW": [23.93, 5.39, 2.57, -0.31], "RPBE": [22.9, 4.37, 1.54, -1.34]}, "agreement": "The functionals agree on the sign at 300 °C, where they differ by up to 5.28 eV, or 144% of its mean size.", "by_other_methods": {"about": "Enthalpy at 298 K, partly from measurement. The gases and the solid's free atoms are in each method, in Gaussians, with rev-vdW-DF2's vibrations. The atoms condense by their elements' measured enthalpies of sublimation (CRC Handbook, 2000), and a compound forms from its elements in rev-vdW-DF2. It has no spin–orbit coupling, whose lowering of a heavy atom would put deposition further downhill. No rate or simulation uses it. Against the tabulated enthalpies of 12 reductions of gaseous halides and oxides by H₂, the mean absolute error was 0.46 eV (20% of the mean size) in ωB97M-V, 0.55 (23%) in ωB97M(2) and 0.35 (15%) in CCSD(T). So ωB97M-V missed our pass mark (0.5 eV and 15%). On the 26 reactions by which the slabs' methods were checked, the mean absolute error was 0.72 eV (21% of the mean size) in ωB97M-V, 0.85 (25%) in ωB97M(2) and 0.32 (9.4%) in CCSD(T). On the 3 that burn ligands, the mean absolute error was 1.68 eV (2.7% of the mean size) in ωB97M-V, 1.68 (2.7%) in ωB97M(2) and 0.32 (2.1%) in CCSD(T) (on the 1 that gave a value). No scored case had Rh or Ir.", "enthalpy_at_25_°C_eV": {"CCSD(T)": 18.75, "ωB97M-V": 19.99, "ωB97M(2)": 19.69}}}, "doses": [{"dose": "Mo(CH2CHCH2)4", "sum": "Mo(CH2CHCH2)4(g) → Mo(s) + 10 H2(g) + 4 C2* + 4 C*", "steps": [{"step": "Mo(CH2CHCH2)4(g) → Mo(CH2CHCH2)4*", "rev-vdW-DF2": [-2.42, 0.0, 3.7, 3.7, 3.6], "r²SCAN+rVV10": [-2.95, 0.0, 3.7, 3.7, 3.6], "optB88-vdW": [-2.16, 0.0, 3.7, 3.7, 3.6], "RPBE": [-0.26, 0.0, 3.7, 3.7, 3.6]}, {"step": "Mo(CH2CHCH2)4* → Mo(CH2CHCH2)3(CH2CHCH)* + H*", "rev-vdW-DF2": [-4.42, 0.53, 7.9, 8.7, 9.4], "r²SCAN+rVV10": [-4.67, 0.66, 6.5, 7.6, 8.4], "optB88-vdW": [-4.1, 0.61, 7.1, 8.1, 8.8], "RPBE": [-3.17, 0.92, 3.7, 5.3, 6.4], "bonds_at_the_saddle": "C–H 1.31 Å", "log10_prefactor": 13.4}, {"step": "Mo(CH2CHCH2)3(CH2CHCH)* → Mo(CH2CHCH2)3* + CH2CHCH*", "note": "Its top isn't a converged saddle, but is held where a learned potential's was.", "rev-vdW-DF2": [-0.34, 1.57, -2.0, 0.9, 3.0], "r²SCAN+rVV10": [-0.36, 1.68, -3.2, 0.0, 2.2], "optB88-vdW": [-0.35, 1.44, -0.6, 2.1, 4.0], "RPBE": [-0.66, 1.12, 2.8, 4.9, 6.4], "log10_prefactor": 14.7}, {"step": "Mo(CH2CHCH2)3* → Mo(CH2CHCH2)2* + CH2CHCH2*", "rev-vdW-DF2": [-1.26, 0.07, 12.2, 12.3, 12.4], "r²SCAN+rVV10": [-1.43, 0.07, 12.2, 12.3, 12.4], "optB88-vdW": [-1.13, 0.08, 12.1, 12.2, 12.3], "RPBE": [-1.07, 0.09, 12.0, 12.1, 12.2], "bonds_at_the_saddle": "Mo–C 2.65 Å", "log10_prefactor": 12.9}, {"step": "Mo(CH2CHCH2)2* → Mo(CH2CHCH2)(CH2CHCH)* + H*", "rev-vdW-DF2": [-0.03, 0.62, 7.9, 8.9, 9.6], "r²SCAN+rVV10": [-0.04, 0.68, 7.3, 8.4, 9.1], "optB88-vdW": [-0.09, 0.65, 7.6, 8.7, 9.4], "RPBE": [-0.26, 0.66, 7.5, 8.6, 9.3], "bonds_at_the_saddle": "C–H 1.68 Å", "log10_prefactor": 14.3}, {"step": "Mo(CH2CHCH2)(CH2CHCH)* → Mo(CH2CHCH2)* + CH2CHCH*", "rev-vdW-DF2": [-0.05, 0.9, 3.7, 5.3, 6.4], "r²SCAN+rVV10": [-0.03, 0.95, 3.2, 4.9, 6.1], "optB88-vdW": [-0.02, 0.9, 3.7, 5.3, 6.4], "RPBE": [0.09, 1.02, 2.5, 4.3, 5.6], "bonds_at_the_saddle": "Mo–C 3.18 Å", "log10_prefactor": 13.2}, {"step": "Mo(CH2CHCH2)* → Mo* + CH2CHCH2*", "rev-vdW-DF2": [-0.13, 0.54, 6.8, 7.8, 8.5], "r²SCAN+rVV10": [-0.14, 0.53, 6.8, 7.8, 8.5], "optB88-vdW": [-0.15, 0.51, 7.0, 8.0, 8.6], "RPBE": [-0.2, 0.51, 7.0, 8.0, 8.6], "bonds_at_the_saddle": "Mo–C 3.01 Å", "log10_prefactor": 12.5}, {"step": "CH2CHCH2* → CH2CHCH* + H*", "times": "2", "rev-vdW-DF2": [-0.37, 0.53, 9.2, 10.0, 10.6], "r²SCAN+rVV10": [-0.41, 0.58, 8.7, 9.6, 10.3], "optB88-vdW": [-0.37, 0.54, 9.1, 9.9, 10.5], "RPBE": [-0.35, 0.57, 8.9, 9.7, 10.4], "bonds_at_the_saddle": "C–H 1.76 Å", "log10_prefactor": 14.7}, {"step": "CH2CHCH* → CHCHCH* + H*", "times": "4", "rev-vdW-DF2": [-0.43, 0.39, 10.3, 10.8, 11.2], "r²SCAN+rVV10": [-0.51, 0.4, 10.2, 10.7, 11.1], "optB88-vdW": [-0.37, 0.41, 10.0, 10.6, 11.0], "RPBE": [-0.35, 0.4, 10.1, 10.7, 11.1], "bonds_at_the_saddle": "C–H 1.53 Å", "log10_prefactor": 14.2}, {"step": "CHCHCH* → C2H2* + CH*", "times": "4", "rev-vdW-DF2": [-1.16, 0.17, 11.2, 11.5, 11.7], "r²SCAN+rVV10": [-1.32, 0.15, 11.5, 11.8, 11.9], "optB88-vdW": [-1.18, 0.18, 11.1, 11.5, 11.7], "RPBE": [-1.22, 0.16, 11.4, 11.6, 11.9], "bonds_at_the_saddle": "C–C 1.84 Å", "log10_prefactor": 13.1}, {"step": "C2H2* → CHC* + H*", "times": "4", "rev-vdW-DF2": [-0.03, 1.07, 3.5, 5.3, 6.5], "r²SCAN+rVV10": [-0.08, 1.12, 3.0, 4.8, 6.1], "optB88-vdW": [-0.01, 1.1, 3.2, 5.0, 6.3], "RPBE": [0.01, 1.12, 3.0, 4.9, 6.2], "bonds_at_the_saddle": "C–H 1.69 Å", "log10_prefactor": 14.7}, {"step": "CHC* → C2* + H*", "times": "4", "rev-vdW-DF2": [-0.15, 1.0, 3.8, 5.5, 6.6], "r²SCAN+rVV10": [-0.21, 1.02, 3.6, 5.3, 6.5], "optB88-vdW": [-0.14, 1.05, 3.3, 5.1, 6.3], "RPBE": [-0.1, 1.05, 3.3, 5.0, 6.3], "bonds_at_the_saddle": "C–H 1.39 Å", "log10_prefactor": 14.3}, {"step": "CH* → C* + H*", "times": "4", "rev-vdW-DF2": [-0.01, 1.11, 2.3, 4.2, 5.5], "r²SCAN+rVV10": [-0.03, 1.18, 1.5, 3.5, 4.9], "optB88-vdW": [0.04, 1.17, 3.6, 5.0], "RPBE": [0.16, 1.24, 0.9, 3.0, 4.5], "bonds_at_the_saddle": "C–H 1.53 Å", "log10_prefactor": 13.9}, {"step": "2 H* → H2*, with no saddle by assumption", "times": "10", "note": "Many starts of H2* fell apart as they relaxed on the learned potential PET-MAD, so the simulation lets it split and rejoin with no saddle, beside any path that has one. DFT didn't test that.", "reaction_energy_eV": {"rev-vdW-DF2": 1.01, "r²SCAN+rVV10": 1.13, "optB88-vdW": 0.99, "RPBE": 0.95}}, {"step": "H2* → H2(g)", "times": "10", "rev-vdW-DF2": [0.4, 0.4, 10.5, 11.1, 11.6], "r²SCAN+rVV10": [0.49, 0.49, 9.5, 10.3, 10.9], "optB88-vdW": [0.35, 0.35, 11.0, 11.6, 11.9], "RPBE": [0.21, 0.21, 12.6, 12.8, 13.0], "log10_prefactor": 14.7}, {"step": "Mo* → Mo(s)", "reaction_energy_eV": {"rev-vdW-DF2": -1.12, "r²SCAN+rVV10": -1.18, "optB88-vdW": -1.03, "RPBE": -0.99}}]}, {"dose": "NH3", "sum": "12 NH3(g) + 4 C2* + 4 C* → 12 HCN(g) + 12 H2(g)", "steps": [{"step": "NH3(g) → NH3*", "times": "12", "rev-vdW-DF2": [-1.12, 0.0, 5.3, 5.2, 5.2], "r²SCAN+rVV10": [-1.21, 0.0, 5.3, 5.2, 5.2], "optB88-vdW": [-1.12, 0.0, 5.3, 5.2, 5.2], "RPBE": [-0.67, 0.0, 5.3, 5.2, 5.2]}, {"step": "C2* → 2 C*", "times": "4", "rev-vdW-DF2": [0.13, 1.78, -5.2, -2.0, 0.3], "r²SCAN+rVV10": [0.1, 1.82, -5.6, -2.3, 0.1], "optB88-vdW": [0.21, 1.78, -5.1, -1.9, 0.4], "RPBE": [0.35, 1.74, -4.7, -1.5, 0.7], "bonds_at_the_saddle": "C–C 2.06 Å", "log10_prefactor": 13.7}, {"step": "NH3* → NH2* + H*", "times": "12", "rev-vdW-DF2": [-0.83, 0.76, 5.8, 6.9, 7.7], "r²SCAN+rVV10": [-0.9, 0.78, 5.7, 6.8, 7.6], "optB88-vdW": [-0.82, 0.82, 5.2, 6.4, 7.3], "RPBE": [-0.65, 0.92, 4.1, 5.5, 6.5], "bonds_at_the_saddle": "N–H 1.33 Å", "log10_prefactor": 13.6}, {"step": "NH2* → NH* + H*", "times": "12", "rev-vdW-DF2": [-0.92, 0.52, 9.3, 10.0, 10.5], "r²SCAN+rVV10": [-1.03, 0.5, 9.5, 10.1, 10.6], "optB88-vdW": [-0.89, 0.59, 8.5, 9.3, 9.9], "RPBE": [-0.81, 0.62, 8.2, 9.1, 9.7], "bonds_at_the_saddle": "N–H 1.27 Å", "log10_prefactor": 14.5}, {"step": "NH* → H* + N*", "times": "12", "rev-vdW-DF2": [-0.2, 1.16, 2.6, 4.5, 5.9], "r²SCAN+rVV10": [-0.25, 1.21, 2.1, 4.1, 5.5], "optB88-vdW": [-0.2, 1.22, 2.0, 4.0, 5.4], "RPBE": [-0.2, 1.19, 2.4, 4.3, 5.7], "bonds_at_the_saddle": "N–H 1.30 Å", "log10_prefactor": 14.8}, {"step": "C* + N* → CN*", "times": "12", "rev-vdW-DF2": [0.51, 1.96, -7.7, -4.1, -1.5], "r²SCAN+rVV10": [0.58, 2.09, -9.1, -5.2, -2.5], "optB88-vdW": [0.52, 1.95, -7.5, -4.0, -1.4], "RPBE": [0.43, 1.84, -6.4, -3.0, -0.6], "bonds_at_the_saddle": "C–N 1.88 Å", "log10_prefactor": 13.2}, {"step": "CN* + H* → HCN*", "times": "12", "rev-vdW-DF2": [0.12, 1.24, 0.5, 2.8, 4.4], "r²SCAN+rVV10": [0.18, 1.32, -0.4, 2.1, 3.8], "optB88-vdW": [0.11, 1.25, 0.4, 2.7, 4.3], "RPBE": [0.08, 1.24, 0.5, 2.8, 4.4], "bonds_at_the_saddle": "C–H 1.65 Å", "log10_prefactor": 13.7}, {"step": "HCN* → HCN(g)", "times": "12", "rev-vdW-DF2": [3.36, 3.36, -18.3, -12.1, -7.8], "r²SCAN+rVV10": [3.65, 3.65, -21.4, -14.7, -10.0], "optB88-vdW": [3.23, 3.23, -16.9, -11.0, -6.8], "RPBE": [2.58, 2.58, -9.9, -5.2, -1.9], "log10_prefactor": 17.4}, {"step": "2 H* → H2*, with no saddle by assumption", "times": "12", "values": "as above"}, {"step": "H2* → H2(g)", "times": "12", "values": "as above"}]}]}, "competing_reactions": {"fastest_steps_of_each_reactant_and_ligand": {"Mo(CH2CHCH2)4*": [{"step": "Mo(CH2CHCH2)4* → Mo(CH2CHCH2)3(CH2CHCH)* + H*", "values": "as above"}, {"step": "Mo(CH2CHCH2)4* → Mo(CH2CHCH2)3* + CH2CHCH2*", "rev-vdW-DF2": [-4.38, 0.66, 5.3, 6.6, 7.6], "r²SCAN+rVV10": [-4.62, 0.64, 5.5, 6.8, 7.8], "optB88-vdW": [-4.08, 0.55, 6.5, 7.6, 8.4], "RPBE": [-3.48, 0.44, 7.7, 8.6, 9.3], "bonds_at_the_saddle": "Mo–C 2.67 Å", "log10_prefactor": 12.5}, {"step": "Mo(CH2CHCH2)4* + H* → Mo(CH2CHCH2)3* + CH3CHCH2*", "note": "Its top isn't a converged saddle, but is held where a learned potential's was. In DFT further bonds parted beyond its top.", "rev-vdW-DF2": [-3.68, -3.5, -0.4, 1.8], "r²SCAN+rVV10": [-3.83, 1.67, -4.3, -1.0, 1.3], "optB88-vdW": [-3.47, 1.55, -3.0, 0.0, 2.2], "RPBE": [-3.0, 1.36, -1.0, 1.7, 3.6], "log10_prefactor": 13.7}, {"step": "Mo(CH2CHCH2)4* → Mo(CH2CHCH2)4(g)", "rev-vdW-DF2": [2.42, 2.42, -12.2, -7.2, -3.6], "r²SCAN+rVV10": [2.95, 2.95, -17.9, -11.8, -7.6], "optB88-vdW": [2.16, 2.16, -9.5, -4.9, -1.7], "RPBE": [0.26, 0.26, 10.7, 11.8, 12.5], "log10_prefactor": 14.1}], "NH3*": [{"step": "NH3* + N* → NH2* + NH*", "rev-vdW-DF2": [-0.63, 0.58, 7.3, 8.1, 8.7], "r²SCAN+rVV10": [-0.65, 0.62, 7.0, 7.8, 8.4], "optB88-vdW": [-0.62, 0.6, 7.1, 7.9, 8.5], "RPBE": [-0.45, 0.7, 6.1, 7.1, 7.8], "bonds_at_the_saddle": "N–H 1.22 Å, N–H 1.45 Å", "log10_prefactor": 13.2}, {"step": "NH3* → NH2* + H*", "values": "as above"}, {"step": "NH3* → NH3(g)", "rev-vdW-DF2": [1.12, 1.12, 4.3, 6.2, 7.5], "r²SCAN+rVV10": [1.21, 1.21, 3.3, 5.4, 6.8], "optB88-vdW": [1.12, 1.12, 4.3, 6.2, 7.4], "RPBE": [0.67, 0.67, 9.1, 10.2, 10.8], "log10_prefactor": 16.0}], "H2*": [{"step": "H2* → 2 H*", "rev-vdW-DF2": [-1.01, 0.07, 12.9, 12.9, 13.0], "r²SCAN+rVV10": [-1.13, 0.05, 13.0, 13.1, 13.1], "optB88-vdW": [-0.99, 0.09, 12.7, 12.8, 12.8], "RPBE": [-0.95, 0.07, 12.9, 12.9, 12.9], "bonds_at_the_saddle": "H–H 1.02 Å", "log10_prefactor": 13.5}, {"step": "H2* → H2(g)", "values": "as above"}], "CH2CHCH2*": [{"step": "CH2CHCH2* → CH2CHCH* + H*", "values": "as above"}]}, "the_precursor_alone": {"about": "One dose and purge of the precursor on the clean face at 400 °C, in rev-vdW-DF2's simulation.", "gases_given_off_less_taken_up_per_nm2": {"H2(g)": 12, "Mo(CH2CHCH2)4(g)": -1.2}, "left_on_each_nm2": {"C2*": 6.6, "C*": 0.89}, "one_of_its_routes": "Mo(CH2CHCH2)4(g) → Mo(s) + 10 H2(g) + 6 C2*", "steps": [{"step": "Mo(CH2CHCH2)4(g) → Mo(CH2CHCH2)4*", "values": "as above"}, {"step": "Mo(CH2CHCH2)4* → Mo(CH2CHCH2)3(CH2CHCH)* + H*", "values": "as above"}, {"step": "Mo(CH2CHCH2)3(CH2CHCH)* → Mo(CH2CHCH2)3* + CH2CHCH*", "values": "as above"}, {"step": "Mo(CH2CHCH2)3* → Mo(CH2CHCH2)2* + CH2CHCH2*", "values": "as above"}, {"step": "Mo(CH2CHCH2)2* → Mo(CH2CHCH2)(CH2CHCH)* + H*", "values": "as above"}, {"step": "Mo(CH2CHCH2)(CH2CHCH)* → Mo(CH2CHCH2)* + CH2CHCH*", "values": "as above"}, {"step": "Mo(CH2CHCH2)* → Mo* + CH2CHCH2*", "values": "as above"}, {"step": "CH2CHCH2* → CH2CHCH* + H*", "times": "2", "values": "as above"}, {"step": "CH2CHCH* → CHCHCH* + H*", "times": "4", "values": "as above"}, {"step": "CHCHCH* → C2H2* + CH*", "times": "4", "values": "as above"}, {"step": "C2H2* → CHC* + H*", "times": "4", "values": "as above"}, {"step": "CHC* → C2* + H*", "times": "4", "values": "as above"}, {"step": "CH* → C* + H*", "times": "4", "values": "as above"}, {"step": "2 C* → C2*", "times": "2", "rev-vdW-DF2": [-0.13, 1.65, -4.3, -1.3, 0.9], "r²SCAN+rVV10": [-0.1, 1.72, -5.0, -1.9, 0.4], "optB88-vdW": [-0.21, 1.57, -3.5, -0.6, 1.4], "RPBE": [-0.35, 1.39, -1.5, 1.1, 2.8], "bonds_at_the_saddle": "C–C 2.06 Å", "log10_prefactor": 13.2}, {"step": "2 H* → H2*, with no saddle by assumption", "times": "10", "values": "as above"}, {"step": "H2* → H2(g)", "times": "10", "values": "as above"}, {"step": "Mo* → Mo(s)", "values": "as above"}]}, "by_thermodynamics": {"about": "Each reactant's most favourable overall reaction by itself or with the film, whatever its rate, among the calculated solids and this network's gases, by rev-vdW-DF2's free energy at 300 °C.", "Mo(CH2CHCH2)4": {"reaction": "23 Mo(s) + Mo(CH2CHCH2)4(g) → 12 Mo2C(s) + 10 H2(g)", "electronic energy, and free energy at 200, 300 and 400 °C with each gas at 1 bar, in eV": {"rev-vdW-DF2": [-7.78, -15.34, -16.41, -17.52], "r²SCAN+rVV10": [-6.24, -13.8, -14.87, -15.99], "optB88-vdW": [-7.06, -14.62, -15.69, -16.8], "RPBE": [-4.87, -12.42, -13.49, -14.61]}, "agreement": "The functionals agree on the sign at 300 °C, where they differ by up to 2.92 eV, or 19% of its mean size."}, "NH3": {"reaction": "2 Mo(s) + NH3(g) → Mo2N(s) + 3/2 H2(g)", "electronic energy, and free energy at 200, 300 and 400 °C with each gas at 1 bar, in eV": {"rev-vdW-DF2": [-0.29, -0.78, -0.82, -0.86], "r²SCAN+rVV10": [-0.12, -0.61, -0.64, -0.69], "optB88-vdW": [-0.35, -0.84, -0.88, -0.92], "RPBE": [0.37, -0.12, -0.16, -0.2]}, "agreement": "The functionals agree on the sign at 300 °C, where they differ by up to 0.72 eV, or 115% of its mean size."}, "H2": "none"}, "decomposition_in_the_gas": {"method": "Single points in Gaussian bases in our DFT code, on PBE0-D3(BJ) structures, for the single steps that a search with the learned potential OrbMol-v2 found likeliest. Saddles have transition-state theory's rates, and bonds that break without one a ceiling, from rejoining at every collision. The rates are for 10 Pa of the vapour in 100 Pa of N2, and are forward ones alone, so less is lost where the products rejoin. Surfaces, chains and routes of several steps aren't counted, and can be far faster. Against 5 measured rates of silanes' and aluminium alkyls' eliminations at high pressure, the rates were off by a mean factor of 18.1 in ωB97M-V, 19.8 in PBE0-D3(BJ) and 86.0 in r²SCAN-D4. As free-energy barriers, in ωB97M-V, 8 differences between them of over 0.2 eV (0.68 on average) were 29% off, and 100% had the right sign. So ωB97M-V missed our pass mark (tenfold, with differences under 50% off and 85% right in sign). No transition metal's rate was checked, nor the slowing at low pressure. These rates aren't in the simulation.", "Mo(CH2CHCH2)4": {"fastest_at_400_°C": "Mo(CH2CHCH2)4 → Mo(CH2CHCH2)3 + CH2CHCH2", "doubts": ["Some of these results are doubtful; see the notes after them."], "log10 of a ceiling on the calculated channels' forward rate per second at 200, 300 and 400 °C": {"ωB97M-V": [0.5, 4.2, 6.1], "PBE0-D3(BJ)": [1.8, 5.1, 6.3], "r²SCAN-D4": [3.1, 5.7, 6.5], "ωB97M(2)": [-4.4, 0.2, 3.4], "CCSD(T)": [-3.0, 1.3, 4.3]}, "notes_on_the_results": {"doubts": ["ωB97M-V's energy of Mo(CH2CHCH2)4 → Mo(CH2CHCH2)3 + CH2CHCH2 is 32 kJ/mol below CCSD(T)'s 255 (both electronic), so the main value is unsure.", "The energy of Mo(CH2CHCH2)4 → Mo(CH2CHCH2)3 + CH2CHCH2 by ωB97M(2) lies 44 kJ/mol outside the other functionals' 199 to 223 (all electronic). Either side may be wrong."]}}, "NH3": {"fastest_at_400_°C": "NH3 → NH2 + H", "log10 of a ceiling on the calculated channels' forward rate per second at 200, 300 and 400 °C": {"ωB97M-V": [-38.2, -29.6, -23.6], "PBE0-D3(BJ)": [-36.8, -28.6, -22.7], "r²SCAN-D4": [-36.3, -28.1, -22.3], "ωB97M(2)": [-38.4, -29.8, -23.8], "CCSD(T)": [-37.9, -29.4, -23.5]}}, "H2": {"fastest_at_400_°C": "H2 → 2 H", "log10 of a ceiling on the calculated channels' forward rate per second at 200, 300 and 400 °C": {"ωB97M-V": [-39.8, -31.6, -25.8], "PBE0-D3(BJ)": [-38.0, -30.1, -24.5], "r²SCAN-D4": [-39.4, -31.3, -25.6], "ωB97M(2)": [-39.8, -31.6, -25.8], "CCSD(T)": [-40.2, -31.9, -26.1]}}}}, "simulated_growth": {"about": "Simulated every 25 °C. Growth is the metal's atoms a nm² in the last cycle, and counts from 0.15. It's unlimited, as in chemical vapour deposition, if it's over 30 or if a dose of the precursor by itself still deposits over a quarter as much after 200 to 1,900 s of it, on the shared steps, which lack any traps or routes that this cycle's add. That deposit may then still be changing, by tenfold or more. What one reactant deposits otherwise is named at about that share, and etching is a net loss of the metal. Such rates assume an endless supply of gas. Self-limited growth needn't be saturated, since the cycle may clear the residues that stop a reactant by itself. A window is where growth is self-limited, the metal's share of the deposit is within 9 at.% of the film's, the precursor doesn't go on depositing with its residues, and no foreign solid is named. One is named only if it's favoured at the end of every dose (in unlimited growth, of the precursor's), among the elements and the incomplete set of compounds, nearly all binary, that were calculated. The face also has to hold over one atom a nm² of each of its foreign elements, even if only in whole ligands, so a solid may be favoured within a window too. Of several, the one that gains most for each of its atoms is named, though another may be more stable. All four functionals put every checked deposition from a halide, a carbonyl or RuO4 too far uphill, by about half of its enthalpy's mean size, so a lack of growth, or etching, may be false even where they agree.", "doubt": "As the precursor lands, a ligand already lets go of much of its hold on the metal, so its binding includes that, and its first barriers aren't those of the whole molecule. Whether a search finds such a form is partly chance, and can make similar precursors' binding differ by over 2 eV. The precursor's carbon has no sink in the model's main runs, so any that stays shuts the face, and limits the growth by assumption. A lack of deposition by the precursor alone, or a window's upper end, is therefore no sign that it's stable. In the other limit, if its carbon can also become graphite with no barrier, which may be too easy, the precursor alone first goes on depositing at 225 °C in rev-vdW-DF2. Only bare C atoms and chains become graphite, so any other fragments can jam the face, and delay that by over 100 K.", "rev-vdW-DF2": {"outcomes": {"50 to 625 °C": "no growth of Mo, with solid MoC favoured", "650 °C": "self-limited growth, with solid MoC favoured"}, "°C": [100, 150, 200, 250, 300, 350, 400], "Mo in a cycle": [0, 0, 0, 0, 0.016, 0.06, 0.086], "Mo from the precursor alone, with no sink for its carbon": [0, 0, 0, 0, 0, 0, 0], "Mo from the precursor alone, if its residues can form solids, and its carbon graphite, with no barrier": [0, 0, 0.084, 1.9, 22, 280, 2600], "still_changing_in_the_last_cycle": "325 °C", "C left in broken ligands by its first dose": [3.5, 3.6, 4.3, 13, 14, 14, 14], "at_400_°C_where_the_cycles_give_no_growth": {"left_on_each_nm2": {"N*": 8.1, "C2*": 5.8, "C*": 1.5}, "most_limiting_step": "NH3* + N* → NH2* + NH*, in the dose and purge of NH3. Its barrier on the bare face is 0.58 eV. Made ten times faster both ways, it raises the growth a few cycles later from 0.086 to 0.22, the most of 23 tried that pile up no residue. Over the last 20 of 200 more cycles the mean growth is 0.22 with that haste, and 0.086 without."}}, "r²SCAN+rVV10": {"outcomes": {"50 to 75 °C": "no growth of Mo, with solid C favoured", "100 to 325 °C": "no growth of Mo, with solid MoC favoured", "350 to 375 °C": "no growth of Mo, with solid MoN favoured", "400 to 650 °C": "no growth of Mo, with solid MoC favoured"}, "°C": [100, 150, 200, 250, 300, 350, 400], "Mo in a cycle": [0.011, 0, 0, 0, 0, 0, 0.031], "Mo from the precursor alone, with no sink for its carbon": [0, 0, 0.027, 0, 0, 0, 0], "Mo from the precursor alone, if its residues can form solids, and its carbon graphite, with no barrier": [0, 0, 0.06, 0.4, 4.0, 46, 490], "still_changing_in_the_last_cycle": "125 °C", "C left in broken ligands by its first dose": [3.8, 4.1, 4.9, 7.4, 14, 14, 14], "at_400_°C_where_the_cycles_give_no_growth": {"left_on_each_nm2": {"N*": 9.0, "CN*": 6.6, "C2*": 0.45, "C*": 0.18}, "most_limiting_step": "HCN* → HCN(g), in the dose and purge of H2. Its barrier on the bare face is 3.65 eV. Made ten times faster both ways, it raises the growth a few cycles later from 0.031 to 0.068, the most of 22 tried that pile up no residue. Over the last 20 of 200 more cycles the mean growth is 0.095 with that haste, and 0.031 without."}}, "optB88-vdW": {"outcomes": {"50 to 100 °C": "no growth of Mo, with solid C favoured", "125 to 150 °C": "no growth of Mo, with solid MoC favoured", "175 to 550 °C": "no growth of Mo, with solid C favoured", "575 to 600 °C": "no growth of Mo, with solid MoC favoured", "625 to 650 °C": "self-limited growth, with solid MoC favoured"}, "°C": [100, 150, 200, 250, 300, 350, 400], "Mo in a cycle": [0, 0, 0, 0, 0.019, 0.048, 0.066], "Mo from the precursor alone, with no sink for its carbon": [0.0094, 0, 0, 0, 0, 0, 0], "Mo from the precursor alone, if its residues can form solids, and its carbon graphite, with no barrier": [0.022, 0.072, 1.7, 22, 380, 4200, 31000], "still_changing_in_the_last_cycle": "75 °C", "C left in broken ligands by its first dose": [4.6, 5.9, 12, 13, 14, 14, 14], "at_400_°C_where_the_cycles_give_no_growth": {"left_on_each_nm2": {"N*": 7.9, "C2*": 5.8, "C*": 1.7}, "most_limiting_step": "NH3* + N* → NH2* + NH*, in the dose and purge of NH3. Its barrier on the bare face is 0.60 eV. Made ten times faster both ways, it raises the growth a few cycles later from 0.066 to 0.27, the most of 25 tried that pile up no residue. Over the last 20 of 200 more cycles the mean growth is 0.27 with that haste, and 0.066 without."}}, "RPBE": {"outcomes": {"50 to 375 °C": "no growth of Mo, with solid C favoured", "400 to 525 °C": "no growth of Mo, with solid Mo2C favoured", "550 to 650 °C": "self-limited growth, with solid Mo2C favoured"}, "°C": [100, 150, 200, 250, 300, 350, 400], "Mo in a cycle": [0, 0, 0, 0, 0, 0.005, 0.026], "Mo from the precursor alone, with no sink for its carbon": [0, 0, 0, 0, 0, 0, 0], "Mo from the precursor alone, if its residues can form solids, and its carbon graphite, with no barrier": [0.081, 0.13, 0.21, 0.32, 0.45, 0.63, 0.85], "C left in broken ligands by its first dose": [7.8, 7.1, 7.8, 9.0, 11, 11, 11], "at_400_°C_where_the_cycles_give_no_growth": {"left_on_each_nm2": {"N*": 7.2, "C2*": 5.0, "C*": 0.91}, "most_limiting_step": "NH3* + N* → NH2* + NH*, in the dose and purge of NH3. Its barrier on the bare face is 0.70 eV. Made ten times faster both ways, it raises the growth a few cycles later from 0.026 to 0.05, the most of 27 tried that pile up no residue. Over the last 20 of 200 more cycles the mean growth is 0.05 with that haste, and 0.026 without."}}, "rev-vdW-DF2, if every adsorbate crowds every other": {"50 to 150 °C": "no growth of Mo, with solid MoC favoured", "175 °C": "no growth of Mo, with solid C favoured", "200 to 225 °C": "no growth of Mo, with solid MoC favoured", "250 to 350 °C": "no growth of Mo, with solid C favoured", "375 to 400 °C": "no growth of Mo, with solid MoN favoured", "425 to 650 °C": "no growth of Mo, with solid MoC favoured"}}, "one_simulated_cycle": {"about": "Cycle 4 of rev-vdW-DF2's simulation at 650 °C, on each nm². Only the largest amounts are given.", "doses": [{"dose": "Mo(CH2CHCH2)4", "gases_given_off_less_taken_up": {"Mo(CH2CHCH2)4(g)": -0.16, "N2(g)": 0.059}, "left_after_its_purge": {"C2*": 6.3, "N*": 6.0, "C*": 1.7}}, {"dose": "NH3", "gases_given_off_less_taken_up": {"H2(g)": 790, "NH3(g)": -530, "N2(g)": 260, "HCN(g)": 1.8}, "left_after_its_purge": {"N*": 6.7, "C2*": 5.0, "C*": 2.5}}, {"dose": "H2", "gases_given_off_less_taken_up": {"N2(g)": 0.24, "H2(g)": -0.064, "HCN(g)": 0.033, "C2H2(g)": 0.028, "C2H4(g)": 0.0069}, "left_after_its_purge": {"N*": 6.2, "C2*": 4.9, "C*": 2.6}}]}, "simulated_window_up_to_400_°C": {"rev-vdW-DF2": "none", "r²SCAN+rVV10": "none", "optB88-vdW": "none", "RPBE": "none", "agreement": "No functional has one.", "rev-vdW-DF2, if every adsorbate crowds every other": "none", "rev-vdW-DF2, if the steps whose tops weren't found have no barrier": "none"}}